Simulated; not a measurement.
{"formula": "Ti3Au4", "space_group": "I4/mmm", "property": "magnetic moments under pressure", "method": {"name": "r²SCAN, from cells of slightly less and more volume with the shape and atoms relaxed, at 0 K", "program": "dft", "known_error": "In our tests of r²SCAN on three strongly magnetic metals, the net moment's fall with pressure was within 12% of the measured one in two of them, but three times too small in YFe₂, and in 29 crystals whose d ln m/d ln V was 1 or more, another meta-GGA found no magnetic order in half, and typically differed by a factor of two in the rest."}, "notes": ["The values leave out spin–orbit coupling.", "The remaining notes are on the crystal's structure and ground state.", "r²SCAN can give a metal moments that are too large, or that the real one lacks, and can choose the wrong order."], "caution": "The crystal's structure or ground state is in some doubt; see the notes after the results.", "structure": {"cell": {"a": 3.37, "c": 20.77}, "sites": [["Ti", "2a", 0, 0, 0], ["Ti", "4e", 0, 0, 0.2896], ["Au", "4e", 0, 0, 0.1454], ["Au", "4e", 0, 0, 0.4313]], "relaxed_in": "r²SCAN", "starting_structure": "a calculated one, made by putting other elements into a structure from the Materials Project or the Crystallography Open Database and relaxing it with the learned potential PET-OMat"}, "values": {"log_moment_slope_with_log_volume": 2.34, "hydrostatic_bulk_modulus_GPa": 159}, "ground_state": {"method": "r²SCAN", "program": "dft", "energy_above_hull_meV_per_atom": 8, "magnetic_order": "ferromagnetic", "kind_of_order_is_decided_in_this_method": false}, "notes_on_the_results": {"notes": ["With 2% less and more volume (steps of 0.02 in ln V), and the shape and atoms relaxed, in the same magnetic order, the pressure changes by +3.33 and −3.01 GPa, which is a bulk modulus of 159 GPa. Each 1% of volume changes a by 0.36% and c by 0.29%.", "The integral of the spin density's size, which is 0.11 μB per atom, changes by −4.40% when squeezed and by +4.98% when stretched, so d ln m/d ln V is 2.34. The net moment changes by −0.018 and +0.017 μB per formula unit.", "The remaining notes are on the crystal's structure and ground state.", "The magnetic order is undecided, since the lowest states are too close to rank with confidence."]}, "run_times": {"this_property": ["r²SCAN relaxation in a fixed cell, 7 runs (7 atoms, 1,125 k-points, spin-polarised): from 16 s (2 steps) to 25 s (3 steps) on 16 vCPUs (AMD EPYC), summing to 2.3 min."]}}